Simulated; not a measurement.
{"formula": "SrCo2Sn8", "space_group": "Cccm", "property": "surface energy and work function", "of": {"face": "(0 1 0)", "terminations": ["half a plane of Sn, with 2 Sn at 0.65 Å and Sn at 1.45 Å beneath it as cut", "half a plane of Sn, with 2 Sn at 0.65 Å and Sn at 1.45 Å beneath it as cut"]}, "method": {"name": "r²SCAN on a slab", "program": "dft", "known_error": "In our r²SCAN tests, work functions were 0.2 eV too low on average and up to 0.7 (37 faces of 16 crystals), and five elements' mean surface energies within 21% of measurement; compounds' are untested."}, "notes": ["The slab has no spin, so any moment that Co would take up at the face is left out.", "The surface stress is rough: in our test on one face of a metal, it went from 0.8 to 1.9 N/m with the mesh and the thickness.", "The cut leaves half of one plane on each side, and a face that ends in a whole plane can have very different values.", "The cut breaks 17.0 Sn–Sn (2.91 to 3.40 Å), 5.7 Sr–Sn (3.94 Å) and 2.8 Co–Sn (2.58 Å) bonds per nm², for the two new faces together.", "The slab's two sides end in the same planes, but their atoms may lie differently, so its energy and stress are their means, and any pair of numbers has one for each.", "The slab is bare and stoichiometric. A learned potential (PET-OMat) chose its cut and starting positions, from which r²SCAN relaxed it, with its middle held. A reconstruction may have been missed, and no other thickness was tried.", "The values leave out spin–orbit coupling.", "The remaining notes are on the crystal's structure and ground state.", "r²SCAN puts the magnetic metals Cr, Fe and Co too low in energy beside many of their compounds, so one that has been made can seem unstable, most of all where that element is among its competing phases. r²SCAN puts grey tin, the reference for Sn, about 0.1 eV per atom too far below white tin, the metal (against the real difference in Mehl et al., arXiv:2010.07168). So a metal's formation energy can be about 0.1 eV too high for each Sn atom, as our fit to measured intermetallics also finds, with a wide scatter. That changes its energy above the hull only where elemental Sn is a competing phase."], "values": {"mean_surface_energy_J_per_m2": 0.59, "work_function_eV": [4.29, 4.07], "mean_tensile_surface_stress_averaged_over_directions_N_per_m": 0.8, "outer_atoms_move_out_from_slab_middle_A": [{"Sn": 0.04}, {"Sn": -0.4}]}, "structure": {"cell": {"a": 10.148, "b": 15.12, "c": 13.883}, "sites": [["Sr", "8l", 0.0514, 0.1639, 0], ["Co", "16m", 0.0768, 0.3549, 0.3293], ["Sn", "4a", 0, 0, 0.25], ["Sn", "4b", 0, 0.5, 0.25], ["Sn", "8h", 0, 0.208, 0.25], ["Sn", "8k", 0.25, 0.25, 0.3942], ["Sn", "8l", 0.0126, 0.5958, 0], ["Sn", "16m", 0.1893, 0.3495, 0.1617], ["Sn", "16m", 0.2302, 0.0429, 0.3874]], "relaxed_in": "r²SCAN", "starting_structure": "a calculated one from the Materials Cloud three-dimensional crystals database, as copied in the data set Massive Atomic Diversity", "slab": {"atoms": 88, "thickness_A": 15.1, "surface_cell": {"a": 10.15, "b": 13.88, "gamma": 90.0}}}, "ground_state": {"method": "r²SCAN", "program": "dft", "energy_above_hull_meV_per_atom": 51, "magnetic_order": "none"}, "notes_on_the_results": {"notes": ["Another cut of this face gives 0.61 J/m², as the mean of its two sides.", "Another cut of this face gives 0.6 J/m²."]}, "run_times": {"this_property": ["The learned potential PET-OMat, first guess at the structure, which DFT may not use (44 atoms): 10 s on 4 vCPUs (AMD EPYC).", "The learned potential PET-OMat, screening and relaxations of candidate slabs, 4 runs: from 2.4 min (at most 112 atoms, 1 face) to 7.0 min (at most 141 atoms, 6 faces) on 16 vCPUs (AMD EPYC), summing to 19 min.", "r²SCAN relaxation in a fixed cell, 7 runs (cell with vacuum): from 2.1 min (44 atoms, 16 k-points, 6 steps) to 9.3 min (88 atoms, 12 k-points, 6 steps) on 16 vCPUs (Intel Xeon), summing to 36 min.", "r²SCAN single point, 10 runs: from 83 s (44 atoms, 180 k-points) to 11 min (88 atoms, 24 k-points, cell with vacuum) on 16 vCPUs (Intel Xeon), summing to 48 min.", "Together these used 27 vCPU-hours.", "These runs were for 7 cuts of its faces together."]}}